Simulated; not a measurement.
{"formula": "Sr3Ga2P4", "space_group": "C2/c", "property": "point defect", "of": {"defect": "interstitial Ga"}, "method": {"name": "HSE06 supercell at one k-point, with the atoms held where r²SCAN left them after a search in PBEsol, and corrected for its size", "program": "VASP 6.6.1, with our DFT code for the band gap and the permittivities, and pydefect 0.10.1 for the correction", "known_error": "This sort of defect wasn't checked systematically, but donors' levels deeper than 0.1 eV were 0.3 eV from measured ones on average, and anion vacancies' 0.5 eV."}, "notes": ["Charges from +3 to −1 were calculated, in a supercell of 54 atoms whose images lie 10.2 Å apart. There, at one mean-value k-point, away from Γ, VASP relaxed eleven defect structures with PBEsol, and then, with r²SCAN, the best at each charge that the defect held. A relaxation stops, often at its first step in the second functional, once it is predicted to gain under 4 meV more in the first or 8 meV in the second, and that gain is counted. One that runs out of steps may have up to 50 meV left. The size correction (after Kumagai and Oba) uses a static permittivity of 14.8 to 18.5 by axis.", "Each charge's spin was chosen at a k-point that splits degenerate levels, and in PBEsol unless another came close there, so a higher one may be the true one. Only its likeliest places were calculated, so a lower one may have been missed. Only the nearest neighbours are listed, so longer bonds may be left out.", "The remaining notes are on the crystal's structure and ground state.", "The gap in r²SCAN is typically 20 to 30% too narrow, by our tests."], "caution": "Some of these results are doubtful; see the notes after them.", "structure": {"cell": {"a": 13.201, "b": 10.219, "c": 6.661, "beta": 90.41}, "sites": [["Sr", "4e", 0, 0.1003, 0.25], ["Sr", "8f", 0.1235, 0.3712, 0.5393], ["Ga", "8f", 0.2037, 0.1205, 0.9174], ["P", "8f", 0.1194, 0.3231, 0.0224], ["P", "8f", 0.1581, 0.0817, 0.5757]], "relaxed_in": "r²SCAN", "starting_structure": "a calculated one from the Materials Project"}, "values": {"host_band_gap_eV": 1.77, "stable_charges": [3, 1, 0], "further_charges_may_be_stable": true, "transition_levels": [{"charges": "+3/+1", "above_valence_band_eV": 0.58, "below_conduction_band_eV": 1.19}, {"charges": "+1/0", "above_valence_band_eV": null, "below_conduction_band_eV": null}]}, "ground_state": {"method": "r²SCAN", "program": "our DFT code", "energy_above_hull_meV_per_atom": 0, "magnetic_order": "none"}, "notes_on_the_results": {"notes": ["VASP then ran HSE06 on five of the defect's structures and on the perfect cell, with the atoms held. Those are the states that were stable in r²SCAN or might become so, and the hybrid hasn't tested any other charge. The valence-band top is the perfect cell's highest level, moved by r²SCAN's step from its k-point to the true top, and the gap of 1.8 eV is HSE06's by our DFT code.", "A carrier is widely spread in the hybrid. In so small a cell its exchange with itself and the size correction then make its level too deep, so that isn't settled.", "A charge of −1 isn't counted, since its last carriers are probably the band's own, which only so small a cell holds near the defect.", "As the Fermi level rises through the gap, the defect's charge seems to go from +3 to +1, then 0, then −1. (+3/+1) lies 0.58 eV above the valence-band top and 1.19 eV below the conduction-band bottom. It takes more than one electron at once, but there the charge +2 lies 0.03 eV higher, so near that a negative U isn't shown. (+1/0) isn't settled, and came out 1.50 eV above the valence-band top and 0.27 eV below the conduction-band bottom. (0/−1) isn't settled, and came out 1.74 eV above the valence-band top and 0.04 eV below the conduction-band bottom.", "Counting from the valence-band top, the study from r²SCAN's energies, in the same gap, has (+3/+1) at 0.53 eV; (+1/0) at 1.55 eV.", "At a charge of +3, it has 4 P at 2.43 to 2.49 Å. At a charge of +1, it has 4 P at 2.59 to 2.70 Å, 2 Sr at 3.02 to 3.06 Å and 2 Ga at 3.07 to 3.11 Å. At a charge of 0, with one unpaired electron and 33% of the atoms' spin on two Ga, it has 4 P at 2.59 to 2.73 Å, 3 Sr at 3.03 to 3.14 Å and 2 Ga at 3.06 to 3.14 Å. At a charge of −1, it has 4 P at 2.59 to 2.75 Å, 3 Sr at 3.03 to 3.10 Å and 2 Ga at 3.07 to 3.14 Å.", "At a charge of −1 a carrier has a wide orbital, which in so small a cell gains up to 0.10 eV too much by exchange with itself, so it may be bound that much less.", "The remaining notes are on the crystal's structure and ground state.", "Learned potentials relaxed some other structures of this formula and put them higher, and DFT didn't calculate them, so one may still be lower."]}, "run_times": {"this_property": ["Our DFT code, r²SCAN single point (18 atoms, 24 k-points): 11 s on 4 vCPUs (AMD EPYC).", "Our DFT code, HSE06 single point with band energies (18 atoms, 36 k-points, bands at 4 k-points): 2.8 min on 32 vCPUs (AMD EPYC).", "Our DFT code, r²SCAN single point with band energies (18 atoms, 50 k-points, bands at 4 k-points): 15 s on 4 vCPUs (AMD EPYC).", "Our DFT code, r²SCAN DFPT Γ-point phonons, permittivity and Born charges with their ground state (18 atoms, 32 k-points, further k-points of its own for the field's response): 2.4 min on 16 vCPUs (AMD EPYC).", "pydefect, finite-size charge corrections, 18 runs: 2 to 3 s each on 4 vCPUs (AMD EPYC), summing to 48 s.", "Its runs, timed or not, include those on the perfect crystal, and the semilocal search for the defect's structures."]}}